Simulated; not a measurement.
{"fragment": "HCOO", "formula": "CHO2", "covered_by": "PhEt*, 2 in the cell, or 1.2 a nm²", "abbreviations": {"PhEt": "ethylbenzene, C8H10"}, "face": "Mo(321)", "about": "Part of a network of reactions for the thermal atomic layer deposition of Mo on itself. The slab was cut from the crystal at rev-vdW-DF2's lattice (a = 3.149 Å), and is 8.2 Å thick, with its lowest 45% of atoms held. It has narrow (110) terraces, between close-packed steps. In rev-vdW-DF2's tests of this slab with Cl, CO and an adatom, a finer k-mesh than the energies' moved an energy of adsorption by up to 0.02 eV (0.9%), a wider cell (where the site was the same) by 0.010 eV (0.5%), and more held layers by 0.007 eV (0.4%), where the percentages are of those energies' mean size.", "method": "Plane-wave PAW DFT in our DFT code. rev-vdW-DF2 made the structures and vibrations, from starts that learned potentials proposed, and r²SCAN+rVV10, optB88-vdW and RPBE are single points on those structures. optB88-vdW is close kin to rev-vdW-DF2, so their agreement shows little. RPBE has no dispersion, so it binds large fragments too weakly, to the slab and to each other. A star marks what is adsorbed. Energies are electronic, with no zero-point energy unless they say so. PET-MAD ran with D3 dispersion. The slab is Mo99, with its lowest 45 atoms held, in a cell of 1.67 nm² by 27.5 Å, with a dipole correction. Its k-mesh is 2×2 shifted for structures and 2×2 shifted for energies, which are extrapolated from a Gaussian smearing of 0.2 eV. Each energy had a search for lower electronic states. rev-vdW-DF2's also tested for a magnet, and the other methods have spin only where it found one. In a bond or a structure the slab's atoms are marked (s) and the layer's (l), and z is from the slab's highest atom under the layer alone. Atoms count as bonded within 1.22 times the sum of their covalent radii plus 0.1 Å, and hollows of different stacking aren't told apart. Wavenumbers are with the slab held still, so by the reduced mass the stretch of a bond to one of its atoms is too low, by up to about half where that atom is much the lighter. The layer is held still too, so the stretch of a heavy atom's bond to one of its light atoms can be several times too low. The layer's copies are spectators, and whatever the equation names is added to them. Every structure has that same count, which stay whole on the slab but are arranged anew, and its energy is taken against the layer alone, as its own search arranged it, which needn't be the lowest way. What is added can squeeze the spectators into the rest of a small cell, which can cost more than on a wide face at this coverage. Only a metal atom that is added, bare or in a complex, may bond to spectators, and not if one of its ligands is their like. Any other bond to one counts as another species, and so as another step. Whether such a layer would form, or last at a process's temperature, isn't tested here.", "the_layer_alone_in_rev-vdW-DF2": {"copies_by_their_bonds": {"C to 1 Mo (×2); C to 2 Mo (×4)": 1, "C to 1 Mo (×3); C to 2 Mo (×4); H to 1 Mo": 1}}, "known_errors": ["Against 9 binding energies of H, O and small molecules on Ru, Rh and Ir, derived from measurements, the mean absolute error was 0.33 eV (29% of the mean size) in rev-vdW-DF2, 0.49 (43%) in r²SCAN+rVV10, 0.33 (29%) in optB88-vdW and 0.29 (25%) in RPBE. In rev-vdW-DF2, all of them were too strong. RPBE's error is mostly that of NH₃ and two alkanes, which it binds too weakly or not at all. In rev-vdW-DF2, 7 differences between them of over 0.2 eV (0.61 on average) were 25% off, and 100% had the right sign. So rev-vdW-DF2 missed our pass mark (0.2 eV and 25%, with differences under 50% off and 85% right in sign). Trends between faces are barely tested. No measured case had a halogen, a precursor or a large ligand, or was on Mo or a compound.", "That check is of clean faces. Among spectators only two values were checked, water's binding among O on Ru and CO's barrier to burning among O on Rh (with 0.44 of a layer, against the measured 0.5), and the mean absolute error was 0.18 eV (20% of the mean size) in rev-vdW-DF2, 0.33 (37%) in r²SCAN+rVV10, 0.18 (21%) in optB88-vdW and 0.27 (30%) in RPBE. These are too few for a pass.", "A lower arrangement may exist. A fragment that is no step's reactant has seldom had such a start.", "Of 161 random states and tops on covered faces, a search twice as long from another seed found one lower by over 0.1 eV for 29 (18%), by 1.12 eV at most, and only a higher one for 25. It found one for 1 of the 2 that had none.", "In 14 random cases with no spin in the narrower cells, VASP's r²SCAN+rVV10 gave the saddles' heights over their two ends within 0.008 eV of this program's on average (1.0% of their mean size), and 0.04 eV at worst."], "search": "The learned potential PET-MAD relaxed 65 starts, and then 32 changes to the lowest. Another learned potential relaxed the lowest again. DFT relaxed 4 of the proposed structures.", "reaction": "2 H2O(g) + CH4(g) → HCOO* + 3.5 H2(g)", "its_energy_eV": {"covered": {"rev-vdW-DF2": -0.43, "r²SCAN+rVV10": -0.36, "optB88-vdW": -0.64, "RPBE": 0.29, "range": "0.93 eV, 216% of their mean size (0.28 eV without RPBE)", "signs": "differ, but only by RPBE's"}, "clean": {"rev-vdW-DF2": -0.43, "r²SCAN+rVV10": -0.39, "optB88-vdW": -0.59, "RPBE": 0.28}}, "rise_from_the_clean_face_eV": {"rev-vdW-DF2": 0.0, "r²SCAN+rVV10": 0.02, "optB88-vdW": -0.05, "RPBE": 0.02, "range": "0.07 eV, of values near zero (0.07 eV without RPBE)", "signs": "too near zero to tell"}, "in_rev-vdW-DF2": {"bonded": "O to 1 Mo (×2)", "bonded_on_the_clean_face": "O to 1 Mo (×2)", "bonds_to_the_slab_Å": {"O1–Mo(s)": [2.12], "O4–Mo(s)": [2.11]}, "own_bonds_Å": {"O1–C2": 1.27, "C2–H3": 1.1, "C2–O4": 1.27}, "bader_charge_e": -0.73, "bader_charges_e": {"O1": -1.19, "C2": 1.57, "H3": 0.07, "O4": -1.18}, "work_function_eV": {"the_layer_alone": 3.6, "with_it": 3.62}, "wavenumbers_cm-1": "59 119 123 261 317 320 721 955 1296 1328 1488 2952", "to_the_nearest_spectators_Å": ["O1–H(l) 2.96", "O4–H(l) 3.07"], "structure_Å": "O1 0.00 0.00 2.05; C2 -1.03 -0.47 2.62; H3 -1.16 -0.26 3.70; O4 -1.93 -1.17 2.05; Mo(s) 0.54 -0.18 0.02; Mo(s) -1.94 -1.58 -0.02; H(l) -0.22 2.91 1.56; H(l) -4.95 -0.71 1.83"}, "notes": ["Some of the clean face's values are from a cell of another width."], "run_times": ["a search for a fragment's layers with the learned potential PET-MAD (225 atoms): 5,498 s on 16 vCPUs (AMD EPYC).", "anneals by molecular dynamics, and relaxations with a learned potential, and not DFT (135 atoms): 91 s on one shared H100.", "relaxations with a learned potential, and not DFT, 2 runs (135 to 139 atoms): 1 to 3 s each on one shared H100.", "rev-vdW-DF2 relaxation of a slab in our DFT code, 8 runs (135 to 139 atoms): 321 to 758 s each on 16 vCPUs (AMD EPYC, Intel Xeon).", "rev-vdW-DF2 single point on a slab in our DFT code, with a search for lower electronic states, 3 runs (135 to 139 atoms): 79 to 937 s each on 16 vCPUs (AMD EPYC, Intel Xeon).", "a search for a fragment's poses with the learned potential PET-MAD (103 atoms): 453 s on 16 vCPUs (AMD EPYC).", "a search for a fragment's poses among spectators with the learned potential PET-MAD (139 atoms): 601 s on 16 vCPUs (AMD EPYC).", "r²SCAN+rVV10 single point on a slab in our DFT code, with a search for lower electronic states, 2 runs (135 to 139 atoms): 502 to 676 s each on 16 vCPUs (AMD EPYC, Intel Xeon).", "optB88-vdW single point on a slab in our DFT code, with a search for lower electronic states, 2 runs (135 to 139 atoms): 86 to 299 s each on 16 vCPUs (AMD EPYC, Intel Xeon).", "RPBE single point on a slab in our DFT code, with a search for lower electronic states, 2 runs (135 to 139 atoms): 60 to 94 s each on 16 vCPUs (AMD EPYC, Intel Xeon).", "rev-vdW-DF2 force constants of an adsorbate by finite differences in our DFT code (139 atoms): 1,813 s on 16 vCPUs (Intel Xeon)."]}